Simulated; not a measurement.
{"formula": "K2ScSi4O10F", "space_group": "I4/m", "property": "elastic stiffness", "method": {"name": "r²SCAN, from the stresses under strains of about 1% with the atoms relaxed, at 0 K", "program": "dft", "known_error": "In our tests of r²SCAN on semiconductors and insulators without moments, the bulk modulus was typically 6% from the measured one (167 crystals), and the shear modulus 4%, mostly too high (57)."}, "notes": ["The constants are the independent ones, in Voigt's notation, with x along a and y in the plane of a and b.", "The first three moduli are a polycrystal's, as Hill's means of Reuss's and Voigt's bounds, and they give the sound speeds and the Debye temperature. The hydrostatic bulk modulus is a single crystal's, in the limit of zero pressure. The minimum conductivity is Cahill's estimate of what vibrations alone would carry in the same solid fully disordered, at high temperature, and isn't the crystal's.", "An elastically stable crystal can still have unstable vibrations.", "The remaining notes are on the crystal's structure and ground state.", "The gap in r²SCAN is typically 20 to 30% too narrow, by our tests."], "structure": {"cell": {"a": 11.221, "c": 8.169}, "sites": [["K", "8h", 0.1832, 0.1819, 0], ["Sc", "4e", 0, 0, 0.2551], ["Si", "16i", 0.0112, 0.6863, 0.3084], ["O", "8h", 0.183, 0.4466, 0], ["O", "16i", 0.0014, 0.1842, 0.2348], ["O", "16i", 0.1138, 0.6149, 0.2048], ["F", "2a", 0, 0, 0], ["F", "2b", 0, 0, 0.5]], "relaxed_in": "r²SCAN", "starting_structure": "a measured one from the Crystallography Open Database"}, "values": {"bulk_modulus_GPa": 76.3, "shear_modulus_GPa": 41.7, "young_modulus_GPa": 106, "poisson_ratio": 0.27, "elastically_stable": true, "elastic_constants_GPa": {"C11": 184, "C12": 59.6, "C13": 16.9, "C33": 145, "C44": 40.5, "C66": 16.7, "C16": 2.2}, "density_g_per_cm3": 2.68, "hydrostatic_bulk_modulus_GPa": 74.7, "bulk_modulus_bounds_GPa": [74.7, 77.9], "shear_modulus_bounds_GPa": [35.9, 47.6], "universal_anisotropy_index": 1.7, "bulk_over_shear_modulus": 1.83, "young_moduli_along_x_y_z_GPa": [164, 164, 143], "linear_compressibilities_along_x_y_z_per_TPa": [3.68, 3.68, 6.03], "longitudinal_sound_speed_km_per_s": 7.02, "transverse_sound_speed_km_per_s": 3.95, "mean_sound_speed_km_per_s": 4.39, "debye_temperature_K": 539, "minimum_lattice_thermal_conductivity_W_per_m_K": 1.4}, "ground_state": {"method": "r²SCAN", "program": "dft", "energy_above_hull_meV_per_atom": 0, "magnetic_order": "none"}, "run_times": {"this_property": ["r²SCAN relaxation in a fixed cell for the elastic constants, 5 runs (36 atoms, 45 k-points): from 14 s (2 steps) to 43 s (6 steps) on 16 vCPUs (AMD EPYC), summing to 2.5 min."]}}